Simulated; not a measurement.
{"formula": "ZnAl4S7", "space_group": "Pmn2_1", "property": "large polarons", "method": {"name": "r²SCAN+rVV10, by Fröhlich's model and Feynman's solution of it, from the band masses, the Born charges and the vibrations at Γ, with the response to a field in r²SCAN", "program": "dft", "known_error": "In our tests on six simple semiconductors and halides, the electrons' coupling lay within 20% of the value that follows from measurements in five (listed by Devreese, arXiv:cond-mat/0004497) and was half of it in CuCl (whose measured phonon we took from memory), and holes, edges of d or f bands and compounds of Pb, Bi or Po weren't tested."}, "notes": ["Masses are in electron masses, at the polar phonons' energy from each band edge, and α is the Fröhlich coupling. The model leaves out short-range forces, which can trap a carrier whatever its α.", "Here k is in the reciprocal vectors of the cell that is given.", "The remaining notes are on the crystal's structure and ground state.", "The gap in r²SCAN+rVV10 is typically 20 to 30% too narrow, by our tests."], "structure": {"cell": {"a": 14.886, "b": 6.386, "c": 6.079}, "sites": [["Zn", "2a", 0, 0.2528, 0], ["Al", "4b", 0.1247, 0.3486, 0.4617], ["Al", "4b", 0.2431, 0.8255, 0.4611], ["S", "2a", 0, 0.166, 0.3577], ["S", "4b", 0.1219, 0.6708, 0.3404], ["S", "4b", 0.1299, 0.3292, 0.8344], ["S", "4b", 0.2473, 0.1646, 0.3388]], "relaxed_in": "r²SCAN+rVV10", "starting_structure": "a calculated one from the Materials Project"}, "values": {"electron_frohlich_coupling": null, "electron_polaron_binding_meV": null, "electron_polaron_mass_m_e": null, "hole_frohlich_coupling": null, "hole_polaron_binding_meV": null, "hole_polaron_mass_m_e": null, "mean_longitudinal_polar_phonon_meV": 48}, "ground_state": {"method": "r²SCAN+rVV10", "program": "dft", "energy_above_hull_meV_per_atom": 102, "magnetic_order": "none"}, "notes_on_the_results": {"notes": ["ε∞ is 4.10 and ε₀ is 6.29, and 1/ε∞ − 1/ε₀, as a mean over directions, is 0.0845. The longitudinal polar modes that screen most lie between 17 and 68 meV. One mean stands for them only roughly.", "Electrons, at a point near k = (0, 0.5, 0.37): the conductivity mass is 0.55, and α uses ⟨√m⟩² = 0.56. Summed over the polar modes, α is 1.11, and with a mean phonon of 48 meV the length √(ħ/2mω) is 11.9 Å. The polaron is bound by 53.7 meV, and its mass is 0.68. None of these numbers for the electrons counts as a value, since in r²SCAN+rVV10 another valley at Γ, or a flat stretch of the band, lies within 0.05 eV of their edge, and the model leaves that out.", "Holes, at the zone-boundary point k = (0, 0.5, 0): the conductivity mass is 2.0, and α uses ⟨√m⟩² = 2.5. Summed over the polar modes, α is 2.36, and with a mean phonon of 47 meV the length √(ħ/2mω) is 5.7 Å. The polaron is bound by 116 meV, and its mass is 3.7. With the band's anisotropy, the coupling is taken to add to the polaron's mass as α = 2.91 would in a round band. By direction and band, the masses run from about 0.91 to 5.4 or more, so one mass stands for them only roughly. So heavy a carrier, with so short a length, may really be a small polaron, which this model doesn't describe. None of these numbers for the holes counts as a value, since in r²SCAN+rVV10 another valley at a point near k = (0, 0, 0.37), or a flat stretch of the band, lies within 0.05 eV of their edge, and the model leaves that out."]}, "run_times": {"this_property": ["r²SCAN+rVV10 finite-difference Γ-point phonons with their ground state (24 atoms, 18 k-points): 4.7 min on 16 vCPUs (Intel Xeon).", "r²SCAN DFPT permittivity and Born charges with their ground state (24 atoms, 18 k-points, further k-points of its own for the field's response): 22 s on 16 vCPUs (AMD EPYC).", "r²SCAN+rVV10 single point with band energies, 4 runs (24 atoms, 18 k-points): from 8 s (bands at 7 k-points) to 47 s (bands at 106 k-points) on 16 vCPUs (Intel Xeon), summing to 98 s.", "r²SCAN+rVV10 single point with band energies, 3 runs (24 atoms, 18 k-points): from 18 s (bands at 1 k-point) to 25 s (bands at 4 k-points) on 4 vCPUs (Intel Xeon), summing to 62 s.", "Together these used 1.9 vCPU-hours."]}}